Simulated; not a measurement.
{"formula": "ZrS3", "space_group": "P2_1/m", "property": "pair of antisites", "of": {"defect": "S and Zr on each other's sites", "charge": 0}, "method": {"name": "r²SCAN+rVV10 supercell, relaxed in a fixed cell", "program": "dft", "known_error": "It wasn't checked against measurement; in seven tests a larger cell changed it by up to 0.34 eV, and may change it by more where the two atoms aren't neighbours or leave their sites."}, "notes": ["Only the neutral defect was calculated, though in a crystal with a gap a charged one may cost less.", "An element's sites are numbered in the order in which the structure lists them.", "The remaining notes are on the crystal's structure and ground state.", "The gap in r²SCAN+rVV10 is typically 20 to 30% too narrow, by our tests."], "structure": {"cell": {"a": 5.147, "b": 3.637, "c": 9.014, "beta": 97.38}, "sites": [["Zr", "2e", 0.2153, 0.25, 0.3453], ["S", "2e", 0.0274, 0.25, 0.8284], ["S", "2e", 0.626, 0.25, 0.8316], ["S", "2e", 0.7375, 0.25, 0.4456]], "relaxed_in": "r²SCAN+rVV10", "starting_structure": "a calculated one from the Materials Project"}, "values": {"energy_to_exchange_two_nearby_atoms_eV": null}, "ground_state": {"method": "r²SCAN+rVV10", "program": "dft", "energy_above_hull_meV_per_atom": 0, "magnetic_order": "none"}, "notes_on_the_results": {"notes": ["Its energy isn't settled. It moves atoms over 5.1 Å away by up to 0.5 Å, so the whole supercell is changing its structure. In a supercell of 64 atoms that repeats every 11.6 Å, the calculation gave 4.64 eV for the exchange of S2–Zr (2.62 Å). A lone swap's energy in this crystal may be very different, so nothing here counts as a value. A learned potential (PET-OMat) gave DFT its first guess."]}, "run_times": {"this_property": ["The learned potential PET-OMat, relaxations of a supercell with an antisite pair (64 atoms, 4 defect positions): 84 s on 16 vCPUs (AMD EPYC).", "r²SCAN+rVV10 relaxation in a fixed cell, 3 runs (64 atoms, 4 k-points): from 2.1 min (6 steps) to 10 min (20 steps) on 16 vCPUs (AMD EPYC), summing to 21 min.", "r²SCAN+rVV10 single point, 5 runs (64 atoms): from 63 s (16 k-points) to 3.5 min (4 k-points, spin-polarised) on 16 vCPUs, summing to 8.8 min.", "r²SCAN+rVV10 single point, 2 runs (8 atoms): 9 s (32 k-points) and 13 s (128 k-points) on 4 vCPUs (Intel Xeon).", "Together these used 8.3 vCPU-hours.", "Its runs, timed or not, include those on the perfect crystal."]}}